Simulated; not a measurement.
{"formula": "Tl2Ba2CaCu2O8", "space_group": "I4/mmm", "property": "sound speeds, the Debye temperature, and rough estimates of the thermal conductivity", "method": {"name": "Christoffel's equation for sound, starting from the crystal as relaxed in BEEF-vdW", "program": "VASP 6.6.1", "run_in": "BEEF-vdW", "by_quantity": ["Debye temperature, longitudinal speed of sound, transverse speed of sound: BEEF-vdW, from the elastic constants"], "in_general": "The elastic constants, from strained cells in the ground state's own method, give the speeds and the Debye temperature. Cahill's model gives the conductivity of a glass, and Slack's formula a rough one for the crystal, with no scattering calculated and the anharmonicity guessed from Poisson's ratio. In our test on 51 measured crystals, with r²SCAN's elastic constants, Slack's was typically off by a factor of 2.6, either way. The ground state's own program gives the stresses. Our own scripts fit the elastic constants to them, and apply the published formulas."}, "caution": "Some of these results are doubtful; see the notes after them.", "structure": {"cell": {"a": 3.915, "c": 30.445}, "sites": [["Tl", "4e", 0, 0, 0.288], ["Ba", "4e", 0, 0, 0.1165], ["Ca", "2a", 0, 0, 0], ["Cu", "4e", 0, 0, 0.4495], ["O", "4e", 0, 0, 0.2192], ["O", "4e", 0, 0, 0.3552], ["O", "8g", 0, 0.5, 0.0519]], "relaxed_in": "BEEF-vdW", "starting_structure": "a calculated one from the Materials Project"}, "values": {"longitudinal_sound_speed_of_a_polycrystal_in_km/s": 4.34, "shear_sound_speed_of_a_polycrystal_in_km/s": 2.45, "Debye_mean_of_the_sound_speeds_in_km/s": 2.71, "highest_sound_speed_in_any_direction_in_km/s": 4.67, "lowest_sound_speed_in_any_direction_in_km/s": 2.24, "acoustic_impedance_of_a_polycrystal_in_MRayl": 30.2, "Debye_temperature_from_the_elastic_constants_in_K": 324, "least_lattice_thermal_conductivity_at_300_K_by_Cahill's_model_in_W/(m_K)": 0.76, "lattice_thermal_conductivity_at_300_K_by_Slack's_formula_in_W/(m_K)": null}, "notes_on_the_results": {"notes": ["Sound, from the elastic constants by VASP's BEEF-vdW: in a polycrystal 4.34 km/s lengthwise and 2.45 in shear, from a bulk modulus of 75.5 GPa, a shear modulus of 41.8 GPa and a density of 6.96 g/cm³. Its acoustic impedance is 30.2 MRayl.", "The three waves' speeds in km/s are 4.49, 2.79 and 2.24 along a; 4.18, 2.24 and 2.24 along c. Over all directions they range from 2.24 to 4.67.", "Debye temperature: 324 K, from a mean speed of 2.71 km/s, which is over the single crystal's directions and weights the slowest waves most.", "Cahill's model gives 0.76 W/(m K) at 300 K for the conductivity that its lattice would have as a glass, which is roughly the least that it could have.", "In BEEF-vdW it is a metal, whose electrons carry and scatter heat, so Slack's estimate is left out.", "A strain moves atoms by up to 0.06 Å, so a constant may depend on the strain's size."]}, "run_times": {"this_calculation": ["The learned potential PET-OMat, finite-difference Hessian to precondition DFT's relaxation, 5 runs (15 atoms): 8 to 12 s each on 4 vCPUs (AMD EPYC), summing to 52 s.", "VASP, BEEF-vdW relaxation in a fixed cell for the elastic constants, 5 runs (15 atoms, 15×15×15 k-mesh): from 39 min (3 steps) to 2.6 h (5 steps) on 32 vCPUs, summing to 8.1 h.", "VASP, BEEF-vdW single point for the elastic constants (15 atoms, 15×15×15 k-mesh): 16 min on 32 vCPUs (AMD EPYC).", "Together these used 266 vCPU-hours."]}}